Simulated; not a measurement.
{"formula": "SrWO4", "space_group": "I4_1/a", "property": "Raman spectrum", "method": {"name": "harmonic modes at Γ, from force constants, Born charges and Raman tensors by perturbation theory in r²SCAN, with Placzek's formula for a powder's areas at 532 nm and 300 K, off resonance", "program": "The DFT code, with our own scripts for the modes, their symmetries and their areas", "known_error": "In our tests on 40 insulators, half of 110 measured Raman lines were met within 1.4%, and nine in ten within 7%; the line of largest area was the one that is measured strongest in 8 of 10 crystals (whose spectra we took from memory), and no efficiency was set against a measured one."}, "notes": ["Strongest means of largest area. Widths aren't calculated, and a narrow line may stand taller.", "The values leave out spin–orbit coupling.", "The remaining notes are on the crystal's structure and ground state.", "In a wide-gap oxide of Ti, V, Nb, Ta, Mo or W, the gap in r²SCAN is typically 0 to 15% below the measured edge of absorption, by our tests."], "values": {"lines_allowed_by_symmetry": 13, "strongest_line_cm-1": 931, "strongest_line_percent_of_area": 37, "strongest_line_efficiency_1e-9_per_cm_per_sr": 240, "total_efficiency_1e-9_per_cm_per_sr": 650, "lines": [{"frequency_cm-1": 75, "symmetry": "Bg", "area_percent_of_strongest": 24, "kinetic_energy_and_motion": "W 79%; shifts WO₄ groups"}, {"frequency_cm-1": 103, "symmetry": "Eg", "area_percent_of_strongest": 14, "kinetic_energy_and_motion": "W 67%, O 18%; shifts WO₄ groups"}, {"frequency_cm-1": 195, "symmetry": "Ag", "area_percent_of_strongest": 10, "kinetic_energy_and_motion": "O 100%; turns WO₄ groups"}, {"frequency_cm-1": 335, "symmetry": "Bg", "area_percent_of_strongest": 31, "kinetic_energy_and_motion": "O 99%; bends WO₄ groups"}, {"frequency_cm-1": 335, "symmetry": "Ag", "area_percent_of_strongest": 44, "kinetic_energy_and_motion": "O 100%; bends WO₄ groups"}, {"frequency_cm-1": 374, "symmetry": "Bg", "area_percent_of_strongest": 11, "kinetic_energy_and_motion": "O 97%; bends WO₄ groups"}, {"frequency_cm-1": 802, "symmetry": "Eg", "area_percent_of_strongest": 11, "kinetic_energy_and_motion": "O 88%; stretches W–O antisymmetrically"}, {"frequency_cm-1": 931, "symmetry": "Ag", "area_percent_of_strongest": 100, "kinetic_energy_and_motion": "O 100%; stretches W–O symmetrically"}], "other_lines_cm-1": [133, 164, 240, 380, 840], "optical_modes_by_where_symmetry_allows_them": {"Raman": "3Ag + 5Bg + 5Eg", "infrared": "4Au + 4Eu", "neither Raman nor infrared": "3Bu"}, "mean_electronic_permittivity": 3.34}, "structure": {"origin_choice": 2, "cell": {"a": 5.431, "c": 11.936}, "sites": [["Sr", "4a", 0, 0.25, 0.125], ["W", "4b", 0, 0.25, 0.625], ["O", "16f", 0.1411, 0.015, 0.7076]], "relaxed_in": "r²SCAN", "starting_structure": "a calculated one from the Materials Project"}, "measured": ["The measured highest Raman-active phonon that isn't an LO mode is 921 cm⁻¹, by Raman scattering, on a single crystal (Frank et al., Crystals, 2019).", "A measured frequency includes anharmonicity, which a harmonic one leaves out, and a mode that the measurement doesn't see can lie higher."], "ground_state": {"method": "r²SCAN", "program": "dft", "energy_above_hull_meV_per_atom": 0, "magnetic_order": "none"}, "notes_on_the_results": {"notes": ["Of the 13 lines, 8 are described in full. What is described has about 92% of the area, and takes in the 8 strongest.", "This crystal's measured lines, matched by symmetry and order, are as quoted by Manjón et al. (arXiv:cond-mat/0605647).", "A separate calculation of its harmonic spectrum, by frozen waves, found no imaginary mode at its own wavevectors."]}, "run_times": {"this_property": ["r²SCAN DFPT Γ-point phonons, permittivity and Born charges with their ground state (12 atoms, 75 k-points): 3.2 min on 16 vCPUs (AMD EPYC).", "r²SCAN DFPT Raman tensors and χ⁽²⁾ with their ground state (12 atoms, 3×3×3 k-mesh, 4×4×4 k-mesh for the field's response in a reduced basis): 3.3 min on 16 vCPUs (AMD EPYC).", "Together these used 1.7 vCPU-hours."]}}